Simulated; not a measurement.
{"formula": "Cs3Ca2CuCl9", "space_group": "C2/m", "property": "band gap", "method": {"name": "HSE06, without phonons or spin–orbit coupling", "program": "dft", "known_error": "In our tests on 44 magnetic insulators of 3d metals, HSE06 missed the measured gap, mostly an edge of absorption, by 0.7 eV on average, and was usually too wide."}, "notes": ["The least direct gap is taken within one spin.", "Excitations within a partly filled d shell can absorb light far below this gap.", "Coordinates of k are in the reciprocal axes of the conventional cell.", "The remaining notes are on the crystal's structure and ground state.", "r²SCAN+rVV10 can choose the wrong magnetic order, or give one to a crystal that really has none."], "caution": "The crystal's structure or ground state is in some doubt; see the notes after the results.", "values": {"band_gap_eV": 2.56, "gap_type": "indirect", "valence_top_at": "zone-boundary point k = (0, 0, 0.5)", "conduction_bottom_at": "zone-boundary point k = (1, 0, −0.5)", "least_direct_gap_eV": 2.63, "least_direct_gap_at": "zone-boundary point k = (1, 0, −0.5)", "sizes_of_the_largest_moments_within_atomic_spheres_μB": {"Cu": 0.72}}, "structure": {"cell": {"a": 12.671, "b": 7.439, "c": 9.034, "beta": 91.7}, "sites": [["Cs", "2a", 0, 0, 0], ["Cs", "4i", 0.3374, 0, 0.3324], ["Ca", "4i", 0.3305, 0, 0.82], ["Cu", "2c", 0, 0, 0.5], ["Cl", "2b", 0, 0.5, 0], ["Cl", "4e", 0.25, 0.25, 0], ["Cl", "4i", 0.1441, 0, 0.6573], ["Cl", "8j", 0.0861, 0.2403, 0.3454]], "relaxed_in": "r²SCAN+rVV10", "starting_structure": "a calculated one from the Alexandria database"}, "ground_state": {"method": "r²SCAN+rVV10", "program": "dft", "energy_above_hull_meV_per_atom": 27, "band_gap_eV": 0.6, "magnetic_order": "ferromagnetic", "kind_of_order_is_decided_in_this_method": false}, "notes_on_the_results": {"notes": ["Both edges belong to the minority spin.", "The remaining notes are on the crystal's structure and ground state.", "The crystal's relaxation began in space group P-3m1 with 15 atoms in the primitive cell, and didn't keep that symmetry.", "The magnetic order is undecided, since the lowest states are too close to rank with confidence."]}, "run_times": {"this_property": ["HSE06 single point with band energies (15 atoms, 18 k-points, bands at 4 k-points, spin-polarised): 44 s on 16 vCPUs (Intel Xeon)."]}}